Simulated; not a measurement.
{"formula": "Sc6Ni5Rh", "space_group": "Cmmm", "property": "orbital make-up of the electronic states", "method": {"name": "r²SCAN, with Löwdin's projections of the states", "program": "our DFT code", "known_error": "In our tests on 61 crystals, our DFT code and VASP agreed within 0.05 eV on a centre and 1 point on a share nine times in ten, but another choice of orbitals often changes a share by 10 to 60% of itself, and typically moves a centre by 0.1 eV, or by 0.3 for an early metal's d and 0.7 for a metal's p."}, "notes": ["Our DFT code projects the states on free atoms' orbitals, made orthogonal by Löwdin's method, and our own script averages over energy, so counts and shares are approximate.", "A shell's centre is the mean energy of the middle 80% of its filled states, over all its element's atoms, and its marks are the means around their 10% and 90% points. Its count includes its share of the bonds, so a formally empty shell has one too.", "Energies are from the Fermi level, and states are counted down to −12 eV, or −17 for Sc 3d. A shell may have gaps between its marks, so its centre is a mean and needn't be a level. Weight in a distant band can pull a mark far out, and the centre too.", "Densities of states are of both spins, and are converged to about 5%, except beside narrow peaks and in dips. Those at the Fermi level are averaged over about 0.1 eV, so beside a steep edge they take in its tail.", "The rest of the states lies in shells that aren't named, such as most elements' outer s, or in no orbital, as between the atoms. Most metals' empty p shells aren't projected on, so their neighbours' counts and shares take in part of that weight.", "The d shell of Sc is wide enough to take in part of the neighbours' states, so its weight in the filled states and at the Fermi level can be too high."], "structure": {"cell": {"a": 4.47, "b": 13.412, "c": 6.315}, "sites": [["Sc", "4k", 0, 0, 0.2472], ["Sc", "8n", 0, 0.3321, 0.2486], ["Ni", "2b", 0.5, 0, 0], ["Ni", "4i", 0, 0.1655, 0], ["Ni", "4j", 0, 0.1663, 0.5], ["Rh", "2c", 0.5, 0, 0.5]], "relaxed_in": "r²SCAN", "starting_structure": "a calculated one from the Alexandria database"}, "values": {"filled_shells": {"Sc 3d": {"electrons_per_atom": 1.9, "centre_eV": -2.28, "lower_mark_eV": -3.8, "upper_mark_eV": -0.5}, "Ni 3d": {"electrons_per_atom": 8.9, "centre_eV": -2.08, "lower_mark_eV": -2.9, "upper_mark_eV": -1.2}, "Rh 4d": {"electrons_per_atom": 8.5, "centre_eV": -2.97, "lower_mark_eV": -3.9, "upper_mark_eV": -1.7}}, "states_at_the_fermi_level_per_eV_per_atom": 0.63, "mean_states_per_eV_per_atom_in_ranges_from_the_fermi_level": {"−1.5 to 0 eV": 0.6, "−0.3 to 0 eV": 0.66, "0 to 0.3 eV": 0.64, "0 to 1.5 eV": 0.9}, "shares_at_the_fermi_level_percent": {"Sc 3d": 39, "Ni 3d": 32, "Rh 4d": 4, "the rest": 24}, "states_at_the_fermi_level_per_eV_per_atom_of_its_element": {"Sc 3d": 0.5, "Ni 3d": 0.48, "Rh 4d": 0.32}}, "ground_state": {"method": "r²SCAN", "program": "our DFT code", "energy_above_hull_meV_per_atom": 8, "magnetic_order": "none"}, "notes_on_the_results": {"notes": ["Within 1.5 eV of the Fermi level the density of states, per eV and atom and averaged over about 0.1 eV, is highest (1.52) at +1.25 eV. Within 1.5 eV of the Fermi level it is lowest (0.43) at −0.90 eV."]}, "run_times": {"this_property": ["Our DFT code, r²SCAN single point with density of states (12 atoms, 486 k-points, 2,816-point k-mesh for the density of states): 54 s on 16 vCPUs (AMD EPYC)."]}}